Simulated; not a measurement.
{"formula": "ZnBeS2", "space_group": "Pna2_1", "property": "surface energy and band edges", "of": {"face": "(1 1 0)", "terminations": ["ZnS, with ZnS at 0.37 Å beneath it as cut", "Zn, with S at 0.13 Å beneath it as cut"]}, "method": {"name": "r²SCAN on a slab, with HSE06 for the band edges that are marked so", "program": "dft", "known_error": "In our tests on ten faces, ionisation energies were on average 0.4 eV off in HSE06 and 0.8 in r²SCAN, and up to 1.1 and 1.7 too low (MgO), and seven faces' affinities 0.3 and 0.4 eV off on average, and up to 0.9 and 1.2; the surface energy is untested."}, "notes": ["The band edges are the crystal's own, and leave out the face's states in the gap, which either side may hold.", "The cut breaks 7.0 Zn–S (2.32 to 2.33 Å) and 3.5 Be–S (2.12 Å) bonds per nm², for the two new faces together.", "The slab's two sides differ, so its energy and stress are their means, and any pair of numbers is in the order of the terminations.", "The slab is bare and stoichiometric. A learned potential (PET-OMat) chose its cut and starting positions, from which r²SCAN relaxed it, with its middle held. A reconstruction may have been missed.", "The remaining notes are on the crystal's structure and ground state.", "The gap in r²SCAN is typically 20 to 30% too narrow, by our tests."], "structure": {"cell": {"a": 6.238, "b": 7.251, "c": 5.95}, "sites": [["Zn", "4a", 0.0877, 0.1239, 0], ["Be", "4a", 0.077, 0.6255, 0.0015], ["S", "4a", 0.0669, 0.6096, 0.6447], ["S", "4a", 0.0988, 0.1404, 0.6093]], "relaxed_in": "r²SCAN", "starting_structure": "a calculated one from the Alexandria database", "slab": {"atoms": 80, "thickness_A": 23.6, "surface_cell": {"a": 5.95, "b": 9.57, "gamma": 90.0}}}, "values": {"mean_surface_energy_J_per_m2": 0.57, "ionisation_energy_eV": [6.36, 6.46], "electron_affinity_eV": [2.33, 2.43], "ionisation_energy_hse06_eV": [6.73, 6.85], "electron_affinity_hse06_eV": [2.07, 2.19], "empty_surface_states_below_conduction_bottom_eV": 0.1, "mean_tensile_surface_stress_averaged_over_directions_N_per_m": 0.1, "outer_atoms_move_out_from_slab_middle_A": [{"S": 0.1, "Zn": -0.42}, {"Zn": -0.47}]}, "ground_state": {"method": "r²SCAN", "program": "dft", "energy_above_hull_meV_per_atom": 14, "magnetic_order": "none"}, "notes_on_the_results": {"notes": ["Another cut of this face gives 0.55 J/m², as the mean of its two sides."]}, "run_times": {"this_property": ["The learned potential PET-OMat, first guess at the structure, which DFT may not use (16 atoms): 8 s on 4 vCPUs (AMD EPYC).", "The learned potential PET-OMat, screening and relaxations of candidate slabs, 3 runs (at most 128 atoms): from 55 s (1 face) to 7.1 min (13 faces) on 16 vCPUs (AMD EPYC), summing to 10 min.", "r²SCAN relaxation in a fixed cell, 8 runs (cell with vacuum): from 14 s (32 atoms, 9 k-points, 4 steps) to 38 s (80 atoms, 6 k-points, 4 steps) on 16 vCPUs (AMD EPYC), summing to 3.1 min.", "r²SCAN single point, 11 runs (cell with vacuum): from 12 s (48 atoms, 6 k-points) to 46 s (80 atoms, 12 k-points) on 16 vCPUs (AMD EPYC), summing to 5.0 min.", "r²SCAN single point, 6 runs: from 15 s (16 atoms, 48 k-points) to 41 s (32 atoms, 12 k-points, cell with vacuum) on 4 vCPUs (AMD EPYC), summing to 2.2 min.", "r²SCAN single point with band energies, 4 runs (cell with vacuum): from 51 s (48 atoms, 12 k-points, bands at 29 k-points) to 2.0 min (80 atoms, 12 k-points, bands at 22 k-points) on 16 vCPUs (AMD EPYC), summing to 5.6 min.", "r²SCAN single point with band energies, 2 runs (16 atoms, bands at 1 k-point): 10 s (24 k-points) and 12 s (36 k-points) on 4 vCPUs (AMD EPYC).", "HSE06 single point with band energies (16 atoms, 24 k-points, bands at 3 k-points): 20 s on 16 vCPUs (AMD EPYC).", "HSE06 single point, 4 runs (6 k-points, cell with vacuum): from 31 s (32 atoms) to 96 s (48 atoms) on 16 vCPUs (AMD EPYC), summing to 4.1 min.", "Together these used 7.7 vCPU-hours.", "These runs were for 4 cuts of its faces together."]}}